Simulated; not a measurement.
{"material": "amorphous Ta₀.₇Zr₀.₃O₂.₃₅ on SiGe", "family": "amorphous insulators on silicon, germanium and other cubic channels", "design": {"channel": "SiGe", "host": "Ta", "guest": "Zr", "share": 0.3, "nitrogen": 0}, "what": "one periodic stack of amorphous Ta₀.₇Zr₀.₃O₂.₃₅ and SiGe(001), with two interfaces", "formula": "Ta24Zr10Ge44O96Si44", "method": "A stack is periodic, with two abrupt interfaces on SiGe(001), and has no native oxide, interlayer, hydrogen or fixed charge. The insulator has just enough extra anions to take the electrons of the faces' cut bonds. The channel is an unstrained, ordered cell of eight atoms, and not a random alloy. The insulator was melted and quenched between the faces by the learned potential PET-MAD, with every mass set to 25 u, under restraints that keep the channel whole, its back bonds free of anions, the anions apart and the film unpolarised. Then r²SCAN relaxed it for up to about eight steps at one k-point, with the channel's inner planes held, and lined up the two sides by the potentials at their atoms. The insulator's edges are medians over 6 cells of the glass alone, which PET-MAD quenched and r²SCAN relaxed. They are from PBE0 with 1/ε∞ of exact exchange, in one snapshot of PET-MAD's zero-point and 300 K vibrations. The channel's edges are HSE06's at r²SCAN's lattice, with the valence edge raised as spin–orbit coupling raises r²SCAN's. The code is our DFT code, but for the channel's lattice and spin–orbit shift and the glass's ε∞, which are VASP's.", "check_against_measurements": {"summary": "This method failed its check, against internal photoemission from one group on 12 channels and photoemission from seven groups on silicon. Between channels, a change in the insulator's conduction edge over the channel's valence edge was 0.68 eV off (root mean square), where 0.5 was allowed and predicting no change gives 0.70. A change of insulator was 0.69 eV off for electrons, against 0.64, and 0.87 for holes, against 0.92. Without silica, both were about twice as far off as predicting no change. Against internal photoemission, the conduction edges of insulators other than silica lay 0.5 eV too low on silicon, on average, and 0.5 eV too high on germanium. Barriers for holes were 0.7 eV too high on average, and Al₂O₃'s and HfO₂'s on silicon 0.9 to 2.3 eV too high. Nine of the alloy channels weren't compared, SiGe among them. The channel's gap, which the barrier for electrons subtracts, is unchecked, as are the density, the permittivity and the bonds.", "properties": {}}, "caveats": ["The potential feels no long-range field, and it sets where the ions near the interface end up, and so the interface's dipole. Melting eight pairs again in r²SCAN moved their mean barriers by up to 0.7 eV, and the standard errors leave that out.", "A stack has a gap if r²SCAN gives it over 0.3 eV at its one k-point. The others are averaged in, and the mean is unsound if they are the majority.", "By our own rule, a cell is partly crystallised if its cations' strongest Bragg peak is over half a perfect crystal's. Glassy ones have 0.15 to 0.4 of it, and some lie between.", "The hybrid's gaps of these glasses can miss those of real films by about 2 eV either way. Silica's is 9.9 eV against a measured 8.9 (Afanas'ev and Stesmans, 2000)."], "this_stack": {"electron_barrier_ev": 1.265, "hole_barrier_ev": 3.397, "r2scan_gap_at_one_k_point_ev": 1.155}, "mean_of_all_stacks": {"electron_barrier_ev": 1.213, "hole_barrier_ev": 3.449, "percent_with_a_gap": 100.0}, "partly_crystallised": false, "strongest_bragg_peak_of_the_cations": 0.218, "mean_atom_of_the_channel_faces": {"bonds_to_insulator_anions": 2.062, "bonds_to_insulator_cations": 0.0, "bonds_along_the_face": 0.0, "share_with_under_four_bonds": 0.0}, "largest_force_left_ev_angstrom": 0.036, "quench_ps": 13.8, "structure_from_learned_potential": {"lattice_angstrom": [[11.106, 0.0, 0.0], [0.0, 11.106, 0.0], [0.0, 0.0, 30.983]], "sites_fractional": [["Si", 0.9769, 0.9501, 0.4543], ["Ge", 0.2605, 0.2788, 0.4582], ["Si", 0.9613, 0.4763, 0.4458], ["Ge", 0.2587, 0.7593, 0.4502], ["Si", 0.4593, 0.9782, 0.4555], ["Ge", 0.7623, 0.2678, 0.4333], ["Si", 0.4978, 0.4632, 0.4447], ["Ge", 0.752, 0.7649, 0.4371], ["Si", 0.1148, 0.3744, 0.4073], ["Ge", 0.3656, 0.1253, 0.4097], ["Si", 0.1168, 0.8675, 0.4043], ["Ge", 0.3876, 0.6217, 0.4077], ["Si", 0.6169, 0.3713, 0.392], ["Ge", 0.8926, 0.1108, 0.4067], ["Si", 0.6041, 0.8878, 0.4042], ["Ge", 0.8752, 0.6206, 0.3988], ["Si", 0.0055, 0.2454, 0.3602], ["Ge", 0.2422, 0.0005, 0.3612], ["Si", 0.0026, 0.7469, 0.3574], ["Ge", 0.2465, 0.5021, 0.3623], ["Si", 0.4914, 0.2373, 0.3576], ["Ge", 0.7458, 0.0031, 0.3604], ["Si", 0.5001, 0.7498, 0.3595], ["Ge", 0.7451, 0.502, 0.3545], ["Si", 0.1223, 0.125, 0.3137], ["Ge", 0.3778, 0.375, 0.3137], ["Si", 0.1223, 0.625, 0.3137], ["Ge", 0.3778, 0.875, 0.3137], ["Si", 0.6223, 0.125, 0.3137], ["Ge", 0.8778, 0.375, 0.3137], ["Si", 0.6223, 0.625, 0.3137], ["Ge", 0.8778, 0.875, 0.3137], ["Si", 0.0027, 0.0, 0.2688], ["Ge", 0.2472, 0.25, 0.2688], ["Si", 0.0027, 0.5, 0.2688], ["Ge", 0.2472, 0.75, 0.2688], ["Si", 0.5027, 0.0, 0.2688], ["Ge", 0.7472, 0.25, 0.2688], ["Si", 0.5027, 0.5, 0.2688], ["Ge", 0.7472, 0.75, 0.2688], ["Si", 0.1223, 0.375, 0.224], ["Ge", 0.3778, 0.125, 0.224], ["Si", 0.1223, 0.875, 0.224], ["Ge", 0.3778, 0.625, 0.224], ["Si", 0.6223, 0.375, 0.224], ["Ge", 0.8778, 0.125, 0.224], ["Si", 0.6223, 0.875, 0.224], ["Ge", 0.8778, 0.625, 0.224], ["Si", 0.0027, 0.25, 0.1792], ["Ge", 0.2472, 0.0, 0.1792], ["Si", 0.0027, 0.75, 0.1792], ["Ge", 0.2472, 0.5, 0.1792], ["Si", 0.5027, 0.25, 0.1792], ["Ge", 0.7472, 0.0, 0.1792], ["Si", 0.5027, 0.75, 0.1792], ["Ge", 0.7472, 0.5, 0.1792], ["Si", 0.1223, 0.125, 0.1344], ["Ge", 0.3778, 0.375, 0.1344], ["Si", 0.1223, 0.625, 0.1344], ["Ge", 0.3778, 0.875, 0.1344], ["Si", 0.6223, 0.125, 0.1344], ["Ge", 0.8778, 0.375, 0.1344], ["Si", 0.6223, 0.625, 0.1344], ["Ge", 0.8778, 0.875, 0.1344], ["Si", 0.0067, 0.0036, 0.0905], ["Ge", 0.2524, 0.2435, 0.0897], ["Si", 0.0119, 0.4953, 0.0899], ["Ge", 0.2507, 0.7462, 0.0874], ["Si", 0.5066, 0.0026, 0.089], ["Ge", 0.7462, 0.25, 0.0871], ["Si", 0.5064, 0.5037, 0.0866], ["Ge", 0.7515, 0.7436, 0.0895], ["Si", 0.1123, 0.3506, 0.0467], ["Ge", 0.3976, 0.1387, 0.0424], ["Si", 0.1323, 0.8881, 0.0462], ["Ge", 0.385, 0.6287, 0.0386], ["Si", 0.6333, 0.3865, 0.0398], ["Ge", 0.8891, 0.1277, 0.0442], ["Si", 0.6202, 0.8668, 0.0464], ["Ge", 0.9022, 0.635, 0.0464], ["Si", 0.9388, 0.268, 0.9867], ["Ge", 0.2785, 0.9964, 0.0008], ["Si", 0.0041, 0.7818, 0.0009], ["Ge", 0.2638, 0.4589, 0.007], ["Si", 0.4981, 0.2826, 0.9931], ["Ge", 0.7795, 0.9627, 0.0065], ["Si", 0.486, 0.7846, 0.9935], ["Ge", 0.7871, 0.509, 0.9987], ["Ta", 0.0384, 0.4121, 0.9194], ["O", 0.6687, 0.2382, 0.4781], ["Zr", 0.6929, 0.3453, 0.7661], ["O", 0.381, 0.8811, 0.9816], ["Ta", 0.6431, 0.9217, 0.6155], ["O", 0.1928, 0.4749, 0.9551], ["O", 0.0458, 0.2561, 0.9516], ["O", 0.85, 0.3878, 0.4594], ["O", 0.7284, 0.5051, 0.5532], ["O", 0.6954, 0.8255, 0.5689], ["O", 0.7063, 0.2793, 0.6327], ["Ta", 0.5733, 0.808, 0.8038], ["O", 0.0941, 0.6098, 0.6479], ["Ta", 0.6734, 0.3582, 0.5235], ["O", 0.5628, 0.7456, 0.9526], ["O", 0.1079, 0.7758, 0.5778], ["O", 0.3081, 0.4061, 0.7323], ["O", 0.3589, 0.4617, 0.8274], ["Zr", 0.0573, 0.9634, 0.5664], ["O", 0.318, 0.6618, 0.7527], ["O", 0.584, 0.3289, 0.8357], ["Zr", 0.7552, 0.4613, 0.6679], ["O", 0.4164, 0.8685, 0.786], ["O", 0.7889, 0.9123, 0.6433], ["Zr", 0.689, 0.6986, 0.9075], ["O", 0.7555, 0.0264, 0.7141], ["Ta", 0.1775, 0.7626, 0.6387], ["O", 0.6105, 0.1127, 0.8759], ["O", 0.1921, 0.0675, 0.5633], ["O", 0.603, 0.9835, 0.7789], ["O", 0.2667, 0.6153, 0.8921], ["O", 0.7796, 0.3084, 0.7088], ["O", 0.8174, 0.3953, 0.808], ["O", 0.2418, 0.3704, 0.6306], ["O", 0.5695, 0.2202, 0.9533], ["O", 0.9006, 0.4239, 0.6297], ["O", 0.3625, 0.875, 0.4681], ["O", 0.0366, 0.9631, 0.5008], ["O", 0.3804, 0.3846, 0.4554], ["Ta", 0.918, 0.9625, 0.6823], ["O", 0.8959, 0.6891, 0.5443], ["O", 0.1099, 0.5211, 0.5702], ["O", 0.1885, 0.7075, 0.4985], ["O", 0.2788, 0.9045, 0.6312], ["Zr", 0.3186, 0.4392, 0.9048], ["O", 0.3274, 0.6658, 0.6295], ["O", 0.7644, 0.1766, 0.7976], ["O", 0.1577, 0.3801, 0.8801], ["O", 0.9065, 0.3683, 0.8858], ["O", 0.6402, 0.7382, 0.7465], ["O", 0.0925, 0.7465, 0.9614], ["O", 0.1829, 0.787, 0.6987], ["Ta", 0.5531, 0.5019, 0.8436], ["O", 0.8919, 0.6712, 0.7843], ["O", 0.0755, 0.3658, 0.6875], ["O", 0.1558, 0.0694, 0.845], ["O", 0.6918, 0.6988, 0.4854], ["Ta", 0.2466, 0.0173, 0.8917], ["O", 0.0124, 0.5439, 0.4875], ["O", 0.0529, 0.2913, 0.5932], ["O", 0.6728, 0.0694, 0.5771], ["O", 0.7474, 0.5092, 0.7346], ["O", 0.3924, 0.1672, 0.6933], ["Ta", 0.078, 0.4432, 0.6335], ["Ta", 0.4764, 0.188, 0.8519], ["Ta", 0.912, 0.7889, 0.8289], ["O", 0.3772, 0.2697, 0.8885], ["O", 0.9506, 0.9514, 0.8117], ["O", 0.5846, 0.8028, 0.8628], ["Ta", 0.3809, 0.5101, 0.7708], ["O", 0.0692, 0.7421, 0.8465], ["O", 0.9283, 0.0708, 0.5784], ["Zr", 0.2319, 0.273, 0.6944], ["O", 0.0125, 0.5793, 0.909], ["O", 0.2175, 0.1345, 0.6461], ["O", 0.5387, 0.45, 0.7671], ["O", 0.4996, 0.0429, 0.5011], ["O", 0.882, 0.8305, 0.7192], ["O", 0.414, 0.1652, 0.7959], ["O", 0.9753, 0.0441, 0.737], ["O", 0.5988, 0.2014, 0.7316], ["Ta", 0.7099, 0.14, 0.9257], ["Ta", 0.8771, 0.2618, 0.8383], ["O", 0.3751, 0.9446, 0.7069], ["O", 0.0099, 0.2118, 0.8077], ["Zr", 0.4713, 0.0739, 0.746], ["Ta", 0.0647, 0.6429, 0.5355], ["Ta", 0.7026, 0.1681, 0.6804], ["O", 0.7481, 0.5788, 0.9505], ["O", 0.1769, 0.916, 0.7752], ["Ta", 0.2899, 0.8311, 0.7443], ["O", 0.7516, 0.8474, 0.8068], ["O", 0.7164, 0.9936, 0.9532], ["Ta", 0.5212, 0.1067, 0.5575], ["O", 0.695, 0.5763, 0.858], ["O", 0.2438, 0.2734, 0.5149], ["O", 0.813, 0.2863, 0.5446], ["O", 0.5851, 0.4745, 0.4859], ["O", 0.8701, 0.1284, 0.6589], ["O", 0.5488, 0.2804, 0.5519], ["O", 0.9202, 0.4183, 0.9815], ["Zr", 0.223, 0.2374, 0.5785], ["O", 0.551, 0.6459, 0.57], ["O", 0.5802, 0.5192, 0.6517], ["O", 0.8592, 0.866, 0.46], ["Zr", 0.791, 0.0077, 0.7763], ["Ta", 0.3657, 0.0467, 0.6456], ["O", 0.5621, 0.7881, 0.6452], ["Ta", 0.4964, 0.6451, 0.6253], ["Zr", 0.8786, 0.2324, 0.6001], ["O", 0.399, 0.0328, 0.8707], ["Ta", 0.7244, 0.6718, 0.5426], ["O", 0.8865, 0.857, 0.9845], ["O", 0.4731, 0.9669, 0.5922], ["O", 0.4916, 0.5089, 0.8984], ["O", 0.5019, 0.6408, 0.8081], ["O", 0.387, 0.3717, 0.9754], ["O", 0.807, 0.6364, 0.6731], ["Ta", 0.1315, 0.7019, 0.902], ["O", 0.8094, 0.2275, 0.9646], ["O", 0.8414, 0.7756, 0.8834], ["O", 0.3971, 0.1701, 0.5972], ["O", 0.0383, 0.9061, 0.6439], ["Ta", 0.0928, 0.0712, 0.7834], ["O", 0.5731, 0.0559, 0.6583], ["O", 0.2186, 0.8581, 0.8966], ["O", 0.8338, 0.1457, 0.8825], ["Ta", 0.7908, 0.6797, 0.7324], ["O", 0.1891, 0.1596, 0.7469], ["O", 0.2319, 0.0638, 0.9506]]}, "structure_after_r2scan": {"lattice_angstrom": [[11.106, 0.0, 0.0], [0.0, 11.106, 0.0], [0.0, 0.0, 30.983]], "sites_fractional": [["Si", 0.9762, 0.9561, 0.4495], ["Ge", 0.2615, 0.2797, 0.4573], ["Si", 0.9607, 0.4748, 0.4458], ["Ge", 0.2566, 0.7612, 0.4495], ["Si", 0.4583, 0.9771, 0.4542], ["Ge", 0.7615, 0.2684, 0.4333], ["Si", 0.4963, 0.4634, 0.4454], ["Ge", 0.756, 0.7686, 0.4372], ["Si", 0.1151, 0.3735, 0.4076], ["Ge", 0.3666, 0.1269, 0.4098], ["Si", 0.1175, 0.8668, 0.4029], ["Ge", 0.3868, 0.6222, 0.4088], ["Si", 0.6162, 0.3719, 0.3929], ["Ge", 0.8894, 0.1144, 0.4054], ["Si", 0.6055, 0.8861, 0.4048], ["Ge", 0.8751, 0.6217, 0.3997], ["Si", 0.0055, 0.2466, 0.3594], ["Ge", 0.2435, 0.0008, 0.3604], ["Si", 0.0019, 0.7461, 0.3567], ["Ge", 0.2469, 0.5013, 0.3621], ["Si", 0.4921, 0.2386, 0.3572], ["Ge", 0.7447, 0.0023, 0.3599], ["Si", 0.4997, 0.7494, 0.3595], ["Ge", 0.7451, 0.5019, 0.3547], ["Si", 0.1223, 0.125, 0.3137], ["Ge", 0.3778, 0.375, 0.3137], ["Si", 0.1223, 0.625, 0.3137], ["Ge", 0.3778, 0.875, 0.3137], ["Si", 0.6223, 0.125, 0.3137], ["Ge", 0.8778, 0.375, 0.3137], ["Si", 0.6223, 0.625, 0.3137], ["Ge", 0.8778, 0.875, 0.3137], ["Si", 0.0027, 0.0, 0.2688], ["Ge", 0.2472, 0.25, 0.2688], ["Si", 0.0027, 0.5, 0.2688], ["Ge", 0.2472, 0.75, 0.2688], ["Si", 0.5027, 0.0, 0.2688], ["Ge", 0.7472, 0.25, 0.2688], ["Si", 0.5027, 0.5, 0.2688], ["Ge", 0.7472, 0.75, 0.2688], ["Si", 0.1223, 0.375, 0.224], ["Ge", 0.3778, 0.125, 0.224], ["Si", 0.1223, 0.875, 0.224], ["Ge", 0.3778, 0.625, 0.224], ["Si", 0.6223, 0.375, 0.224], ["Ge", 0.8778, 0.125, 0.224], ["Si", 0.6223, 0.875, 0.224], ["Ge", 0.8778, 0.625, 0.224], ["Si", 0.0027, 0.25, 0.1792], ["Ge", 0.2472, 0.0, 0.1792], ["Si", 0.0027, 0.75, 0.1792], ["Ge", 0.2472, 0.5, 0.1792], ["Si", 0.5027, 0.25, 0.1792], ["Ge", 0.7472, 0.0, 0.1792], ["Si", 0.5027, 0.75, 0.1792], ["Ge", 0.7472, 0.5, 0.1792], ["Si", 0.1223, 0.125, 0.1344], ["Ge", 0.3778, 0.375, 0.1344], ["Si", 0.1223, 0.625, 0.1344], ["Ge", 0.3778, 0.875, 0.1344], ["Si", 0.6223, 0.125, 0.1344], ["Ge", 0.8778, 0.375, 0.1344], ["Si", 0.6223, 0.625, 0.1344], ["Ge", 0.8778, 0.875, 0.1344], ["Si", 0.0053, 0.0045, 0.0907], ["Ge", 0.2494, 0.2457, 0.0903], ["Si", 0.0108, 0.4952, 0.0904], ["Ge", 0.2504, 0.7457, 0.0881], ["Si", 0.5049, 0.0027, 0.0897], ["Ge", 0.7452, 0.2498, 0.0878], ["Si", 0.5037, 0.5045, 0.0868], ["Ge", 0.7506, 0.7438, 0.0903], ["Si", 0.1048, 0.347, 0.0465], ["Ge", 0.3915, 0.1361, 0.0433], ["Si", 0.1292, 0.8855, 0.0472], ["Ge", 0.3781, 0.6253, 0.0377], ["Si", 0.6293, 0.3843, 0.0407], ["Ge", 0.8818, 0.124, 0.0442], ["Si", 0.6151, 0.8639, 0.0477], ["Ge", 0.8978, 0.6319, 0.0468], ["Si", 0.9317, 0.2631, 0.9883], ["Ge", 0.273, 0.9932, 0.0022], ["Si", 0.9989, 0.7799, 0.0031], ["Ge", 0.2563, 0.4538, 0.0076], ["Si", 0.4912, 0.28, 0.9958], ["Ge", 0.7725, 0.9586, 0.0085], ["Si", 0.4803, 0.7826, 0.9957], ["Ge", 0.7804, 0.5061, 0.0001], ["Ta", 0.0276, 0.4061, 0.9199], ["O", 0.6684, 0.2372, 0.4784], ["Zr", 0.68, 0.3381, 0.7647], ["O", 0.376, 0.8793, 0.983], ["Ta", 0.6352, 0.9163, 0.6148], ["O", 0.1845, 0.4621, 0.9552], ["O", 0.0335, 0.2497, 0.951], ["O", 0.8487, 0.3879, 0.4604], ["O", 0.7263, 0.5027, 0.5546], ["O", 0.6928, 0.8195, 0.5694], ["O", 0.7017, 0.2761, 0.6319], ["Ta", 0.5633, 0.8021, 0.8048], ["O", 0.0856, 0.6086, 0.648], ["Ta", 0.6714, 0.3555, 0.5233], ["O", 0.5573, 0.7465, 0.9543], ["O", 0.0982, 0.7808, 0.5778], ["O", 0.3093, 0.4048, 0.7333], ["O", 0.342, 0.4557, 0.8301], ["Zr", 0.0553, 0.9635, 0.5587], ["O", 0.3019, 0.6595, 0.7589], ["O", 0.5693, 0.3176, 0.8428], ["Zr", 0.746, 0.4594, 0.6671], ["O", 0.4081, 0.867, 0.7871], ["O", 0.7775, 0.9089, 0.6448], ["Zr", 0.6834, 0.6997, 0.91], ["O", 0.7458, 0.0292, 0.7149], ["Ta", 0.1682, 0.7621, 0.6387], ["O", 0.5949, 0.0985, 0.8797], ["O", 0.1919, 0.0639, 0.5639], ["O", 0.5973, 0.9754, 0.7791], ["O", 0.2575, 0.6145, 0.8962], ["O", 0.7698, 0.3057, 0.7081], ["O", 0.7907, 0.3921, 0.8101], ["O", 0.2387, 0.3707, 0.6308], ["O", 0.5594, 0.2164, 0.9553], ["O", 0.8972, 0.4185, 0.6315], ["O", 0.3598, 0.8765, 0.468], ["O", 0.0404, 0.9832, 0.4949], ["O", 0.3799, 0.3876, 0.46], ["Ta", 0.9068, 0.9594, 0.6838], ["O", 0.893, 0.6869, 0.5429], ["O", 0.1082, 0.5238, 0.571], ["O", 0.1829, 0.7141, 0.4985], ["O", 0.2706, 0.9039, 0.6326], ["Zr", 0.3062, 0.4316, 0.9044], ["O", 0.3177, 0.666, 0.6271], ["O", 0.7523, 0.1695, 0.7965], ["O", 0.1449, 0.3772, 0.8795], ["O", 0.8971, 0.3655, 0.8848], ["O", 0.6249, 0.7286, 0.7479], ["O", 0.0846, 0.7415, 0.9632], ["O", 0.184, 0.7765, 0.6991], ["Ta", 0.5486, 0.4931, 0.8455], ["O", 0.8815, 0.6612, 0.7839], ["O", 0.075, 0.3676, 0.6884], ["O", 0.1457, 0.0757, 0.8445], ["O", 0.6921, 0.6986, 0.4847], ["Ta", 0.2305, 0.0184, 0.8927], ["O", 0.0147, 0.5381, 0.4882], ["O", 0.0502, 0.2914, 0.5933], ["O", 0.6668, 0.0633, 0.5767], ["O", 0.7291, 0.5041, 0.7338], ["O", 0.3844, 0.1608, 0.6946], ["Ta", 0.0744, 0.4421, 0.6337], ["Ta", 0.4636, 0.1761, 0.855], ["Ta", 0.9048, 0.7806, 0.8289], ["O", 0.3577, 0.2557, 0.8907], ["O", 0.9422, 0.9433, 0.8124], ["O", 0.5771, 0.7984, 0.8636], ["Ta", 0.3703, 0.5092, 0.7749], ["O", 0.0583, 0.7242, 0.8459], ["O", 0.931, 0.0666, 0.5791], ["Zr", 0.2311, 0.2754, 0.6949], ["O", 0.0015, 0.5744, 0.9123], ["O", 0.2127, 0.1362, 0.646], ["O", 0.53, 0.442, 0.7749], ["O", 0.4984, 0.0409, 0.5004], ["O", 0.8593, 0.8337, 0.7231], ["O", 0.4095, 0.1546, 0.7976], ["O", 0.9657, 0.042, 0.7379], ["O", 0.5869, 0.198, 0.7304], ["Ta", 0.6981, 0.1354, 0.9283], ["Ta", 0.8595, 0.2581, 0.8385], ["O", 0.3667, 0.9398, 0.7082], ["O", 0.9927, 0.2113, 0.8073], ["Zr", 0.4643, 0.0651, 0.7469], ["Ta", 0.0616, 0.6421, 0.5347], ["Ta", 0.6934, 0.1652, 0.6797], ["O", 0.7417, 0.5783, 0.952], ["O", 0.1661, 0.9174, 0.775], ["Ta", 0.2796, 0.8281, 0.7461], ["O", 0.7423, 0.8375, 0.8074], ["O", 0.71, 0.988, 0.9547], ["Ta", 0.5156, 0.1045, 0.5567], ["O", 0.6854, 0.5716, 0.862], ["O", 0.2404, 0.2671, 0.5144], ["O", 0.8106, 0.2834, 0.5457], ["O", 0.5859, 0.475, 0.4865], ["O", 0.8622, 0.124, 0.6587], ["O", 0.5468, 0.2771, 0.5516], ["O", 0.9105, 0.4131, 0.9822], ["Zr", 0.2198, 0.2358, 0.5777], ["O", 0.5443, 0.6443, 0.5679], ["O", 0.5722, 0.5184, 0.6503], ["O", 0.8636, 0.8681, 0.4612], ["Zr", 0.784, 0.9979, 0.7764], ["Ta", 0.3586, 0.0456, 0.6456], ["O", 0.5518, 0.7836, 0.6438], ["Ta", 0.4863, 0.6414, 0.6226], ["Zr", 0.8772, 0.229, 0.6004], ["O", 0.3831, 0.0192, 0.8716], ["Ta", 0.7211, 0.6678, 0.5416], ["O", 0.8822, 0.856, 0.9865], ["O", 0.4655, 0.9655, 0.592], ["O", 0.4786, 0.4995, 0.8991], ["O", 0.4909, 0.6342, 0.8109], ["O", 0.3812, 0.3682, 0.9776], ["O", 0.8023, 0.6323, 0.6747], ["Ta", 0.1194, 0.6971, 0.9034], ["O", 0.8004, 0.2232, 0.9658], ["O", 0.8369, 0.7727, 0.8839], ["O", 0.3928, 0.1692, 0.5973], ["O", 0.0296, 0.8915, 0.6508], ["Ta", 0.0841, 0.0744, 0.784], ["O", 0.5647, 0.0522, 0.658], ["O", 0.1869, 0.862, 0.8965], ["O", 0.8164, 0.1451, 0.8825], ["Ta", 0.7781, 0.6743, 0.7338], ["O", 0.179, 0.1637, 0.7477], ["O", 0.2241, 0.0602, 0.9522]]}, "definitions": "The barrier for holes is the channel's valence edge less the insulator's, and that for electrons is the insulator's conduction edge less the channel's. By our own rule, the glass's valence edge passes over one filled level for every 20 anions, which in oxides usually puts it 0.2 to 0.7 eV under the highest, and with nitrogen can put it further. Its conduction edge passes over up to as many empty levels that are spread over fewer than ten atoms.", "run_times": ["r²SCAN and HSE06 on the channel's crystal in our DFT code (8 atoms): 40 s on 16 vCPUs (AMD EPYC).", "melt, quench and vibrations of the glass with PET-MAD, 6 runs (97 atoms): 1,960 to 2,048 s each on 4 vCPUs (AMD EPYC).", "r²SCAN relaxation of the glass in our DFT code, 6 runs (97 atoms): 258 to 1,275 s each on 16 vCPUs (AMD EPYC, Intel Xeon).", "levels of the glass in our DFT code, once with HSE06 and twice with dielectric-dependent PBE0, 6 runs (97 atoms): 197 to 772 s each on 16 vCPUs (AMD EPYC, Intel Xeon).", "melt and quench of the insulator on the channel with PET-MAD, 10 runs (218 atoms): 694 to 1,165 s each on 16 vCPUs (AMD EPYC, Intel Xeon).", "r²SCAN relaxation of the stack in our DFT code, 10 runs (218 atoms): 186 to 633 s each on 16 vCPUs (AMD EPYC, Intel Xeon)."]}